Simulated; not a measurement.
{"formula": "Rb3LiZn2F9", "space_group": "P-3m1", "property": "relaxed structure and formation energy", "method": {"name": "r²SCAN", "program": "dft", "known_error": "On oxides and halides in our tests, it missed measured formation enthalpies by 0.07 eV per atom and volumes by 1% on average. Its competing phases and elements may have used any of our builds. Put on one zero, their energies agreed within 0.13 meV per atom in nine of ten, but about one magnetic run in fifty ended in another state."}, "notes": ["A learned potential took the relaxation's first steps, and DFT finished it. No distortion of lower symmetry was looked for, except any that an order of spins or orbitals brings, so the crystal may be unstable against one.", "The hull is built from a list of measured and predicted phases of these elements, in the same method. Most of those were relaxed by a learned potential and then loosely by DFT, which in a few left the potential's cell as it was.", "The states at the Fermi level are averaged over about 0.1 eV.", "A label such as Rb1 counts that element's sites, in the structure's order.", "The formation energy is relative to bcc Rb, bcc Li, hcp Zn and F₂ molecules.", "Our list of phases has no other structure of this formula, so none was compared.", "Without a U, r²SCAN can turn an insulating oxide or halide with moments into a metal.", "r²SCAN can give a metal moments that are too large, or that the real one lacks, and can choose the wrong order."], "caution": "Some of these results are doubtful; see the notes after them.", "values": {"formation_energy_eV_per_atom": -2.718, "energy_above_hull_meV_per_atom": 3, "cohesive_energy_eV_per_atom": 3.7, "band_gap_eV": 0.0, "states_at_fermi_level_per_eV_per_atom": 0.2, "unenhanced_sommerfeld_coefficient_mJ_per_K2_per_mol_of_atoms": 0.48, "density_g_per_cm3": 4.59, "volume_Å3_per_atom": 13.62, "magnetic_order": "ferromagnetic", "kind_of_order_is_decided_in_this_method": false, "net_moment_μB_per_formula_unit": 1.0, "dimensions_of_bonding": 3, "is_polar": false, "nearest_neighbours_Å": {"Zn–F": 1.95, "Li–F": 2.12, "Rb–F": 2.85}, "neighbours": {"Rb1": "12 F (6 at 2.85 and 6 at 2.88 Å) [RbF₁₂ cuboctahedron]", "Rb2": "12 F (3 at 2.88, 6 at 2.89 and 3 at 2.95 Å) [RbF₁₂ cuboctahedron]", "Li": "6 F at 2.12 Å [LiF₆ octahedron]", "Zn": "6 F (3 at 1.95 and 3 at 2.05 Å) [ZnF₆ octahedron]", "F1": "2 Zn at 2.05 Å (180° apart) and 4 Rb (2 at 2.88 and 2 at 2.95 Å)", "F2": "1 Zn at 1.95 Å, 1 Li at 2.12 Å and 4 Rb (1 at 2.85, 1 at 2.88 and 2 at 2.89 Å)"}, "shortest_distances_of_other_pairs_Å": {"Rb–Zn": 3.46, "Rb–Li": 3.51}, "lowest_mixture_of_other_formulas": [{"formula": "Rb4LiZn3F12", "space_group": "Im-3m", "share_of_atoms": 0.667, "formation_energy_eV_per_atom": -2.75, "structure_is_from": "Alexandria"}, {"formula": "Rb2LiZnF6", "space_group": "R-3m", "share_of_atoms": 0.333, "formation_energy_eV_per_atom": -2.664, "structure_is_by_analogy": true}], "energy_above_that_mixture_meV_per_atom": 3}, "structure": {"cell": {"a": 5.766, "c": 7.096}, "sites": [["Rb", "1a", 0, 0, 0], ["Rb", "2d", "1/3", "2/3", 0.3433], ["Li", "1b", 0, 0, 0.5], ["Zn", "2d", "1/3", "2/3", 0.8313], ["F", "3e", 0.5, 0, 0], ["F", "6i", 0.1708, 0.8292, 0.6778]], "relaxed_in": "r²SCAN", "before_relaxation": {"source": "a calculated one from the Alexandria database", "space_group": "P-3m1", "cell": {"a": 5.884, "c": 7.246}, "sites": [["Rb", "1a", 0, 0, 0], ["Rb", "2d", "1/3", "2/3", 0.3432], ["Li", "1b", 0, 0, 0.5], ["Zn", "2d", "1/3", "2/3", 0.8308], ["F", "3e", 0.5, 0, 0], ["F", "6i", 0.1708, 0.8292, 0.6776]]}}, "notes_on_the_results": {"notes": ["Through its 6 F, Li shares corners with 6 Zn. Through its 6 F, Zn shares corners with 3 Li and 3 Zn (Zn–F–Zn 180°). That count leaves out Rb.", "The magnetic order is undecided, since the lowest states are too close to rank with confidence.", "The Zn ions lie on a symmetry axis and, by a rough count from the net moment, may have their d level partly filled, and no run started from a Jahn–Teller distortion that alternates from ion to ion. So r²SCAN could have missed a gap that needs such a distortion, or an order of the orbitals or charges.", "Its Fermi level lies about 0.2 eV below a gap of about 6.1 eV, with 1 hole between them for every 15 atoms."]}, "run_times": {"relaxation_and_ground_state": ["The learned potential PET-MAD, first guess at the structure, which DFT may not use (15 atoms): 10 s on 4 vCPUs (AMD EPYC).", "r²SCAN single point, 5 runs (15 atoms): from 4 s (100 k-points, light settings) to 23 s (100 k-points, spin-polarised, light settings) on 4 vCPUs, summing to 70 s.", "r²SCAN single point, 9 runs (spin-polarised): from 7 s (30 atoms, 50 k-points, light settings) to 20 s (30 atoms, 243 k-points) on 16 vCPUs, summing to 2.0 min.", "r²SCAN relaxation (15 atoms, 243 k-points, spin-polarised, 5 steps): 13 s on 16 vCPUs (Intel Xeon).", "r²SCAN single point with band energies, 2 runs (15 atoms, 486 k-points, spin-polarised): 14 s (bands at 6 k-points) and 39 s (bands at 131 k-points) on 16 vCPUs (Intel Xeon).", "Together these used 55 vCPU-minutes."]}}